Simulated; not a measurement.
{"film": "amorphous In–Zn oxide (In:Zn = 1:1)", "defect": "one added H", "series": "Added H atoms in amorphous In–Zn oxide (In:Zn = 1:1), from site to site", "method": "Plane-wave PAW DFT in our DFT code, at the one k-point (¼, ¼, ¼) and at the film's own fixed lattice. r²SCAN found the structures, with the middle of a smooth cutoff at 330 eV in the searches and then at 540 eV. HSE06, DD-PBE0 and HISS are single points at those structures, at 510 eV. DD-PBE0 has 1/ε∞ = 0.248 of exact exchange, by the film's calculated ε∞, and HISS is a double range-separated hybrid. An even number of electrons was relaxed without spin, and then tested for a lower magnetic state in r²SCAN, but in the hybrids only at saddles with a narrow gap. \"HSE06, relaxed\" is no single point, but has each structure converged again in HSE06. At each charge DFT relaxed starting structures about the site, and for a full shell that stayed there a learned potential proposed more. The lowest form at the site was taken, which needn't be the lowest in the cell. Where hops were searched, it then settled, step by step, into any lower minimum that it reaches with its electrons kept, either over less than 0.2 eV or, if that minimum is no hop away, by a way no higher than its lowest hop. Values are for the settled form unless they say otherwise. H was searched throughout one sphere, of radius 3.5 Å about an O, so its forms lie at different places. At +1 it's a hydroxyl. At −1 it was searched as H⁻ on metal, and separately as a hydroxyl beside two electrons that metals trap within 4.2 Å of the H, and a level takes the lower of those in each method unless it says otherwise. That second search mostly began by drawing two metals together as the O between them made way. It had no learned potential, hops or settling, so how fast its form arises is unknown, and charge 0 wasn't started from it. A hop moves an O or H by over 1.5 Å to another site, or changes what an H is bonded to. It keeps any trapped electrons at every minimum and saddle on its way, and in r²SCAN has a barrier back of at least 0.15 eV. Its barrier is r²SCAN's highest saddle over the start, with no zero-point energy or correction for images. Where it has several, those within 0.1 eV of that one were tested too, and some lower ones, as where its prefactor is large. Its rate adds the waiting time over any of them that lengthens the wait by a quarter or more in some method. An untested one may still be the slowest. A rate is along that one way, and counts no time in any minimum but the start. A hop's end may fall further. A single hop may be undone, so these aren't the activation energies of diffusion. Climbing-image nudged elastic bands (NEBs) ran towards the likeliest neighbouring minima. A saddle was sought at each hump, and any that converged was relaxed down both sides, until saddles, or NEBs with no hump, joined the two ends, or a few rounds had run. The lowest hops found are given, with each sort of end in turn. Rates are from harmonic transition-state theory with quantum modes and no thermal expansion, times Skodje and Truhlar's tunnelling factor for a parabolic barrier. A prefactor is one saddle's rate divided by exp(−barrier/kT), so it includes the zero-point energy, which the barrier leaves out. Every method's rate has r²SCAN's prefactor, in which any other mode within 15 cm⁻¹ of zero counts as 15. The modes are the whole cell's, at the lower cutoff. Structures and charges are r²SCAN's. In, Ga and Zn count as bonded to O within 2.65, 2.35 and 2.5 Å, and to H within 2.45, 2.2 and 2.25. A bond to O is broken or made if it passes that by 0.15 Å on both sides. Coordinates are in Å from the O, the vacant site, the H or the middle of two H.", "film's_making": "The film is modelled by 7 cubic, periodic and stoichiometric cells of 162 atoms, with no surface and no hydrogen of their own. A learned potential cooled each from a melt, at 10 K/ps from 1,900 to 700 K, at no pressure. 5 more of this film's cells were dropped for beginning to crystallise. r²SCAN relaxed the cells to zero pressure, though a cube keeps a shear stress of about 1 GPa, and aged them: it put a vacancy (neutral, and +2) or a proton at each O, or a hydride beside each metal atom, relaxed, undid that and relaxed again, and kept any form that was over 0.04 eV lower with no O–O or metal–metal bond. A wider search can still find lower ones. A sputtered or ALD film isn't made so, and its structure may differ.", "known_errors": "At 34 sites r²SCAN's search was repeated with twice the effort and another seed. Of their 50 lowest barriers, 37 stayed within 0.05 eV. The rest moved by a median of 24%, and three several-fold, mostly as the defect began in another form. At the full cutoff and with opposite finite differences, 12 hops' r²SCAN prefactors moved by 0.08 of a decade (root mean square; 20%), but the harmonic approximation itself wasn't tested. Converged again in cells eight times as large, in r²SCAN at the lower cutoff, 61 barriers moved by 0.10 eV (root mean square; 12% of their mean), and most where the defect rearranges the film widely. Nine more had saddles whose filled level lay over r²SCAN's conduction edge or within 0.3 eV of it, and at least four of those ionised. Even with their electrons kept at the defect, the nine fell by 25% on average (17% in HSE06 at those structures), and two by over 75%. At the same structures, 31 r²SCAN barriers differed in VASP by 0.05 eV (root mean square; 6%). Against the RPA at the same structures, 36 barriers of defects with H were on average 12% lower in r²SCAN, and 7 to 8% in HSE06 and DD-PBE0, while HISS's scattered by 12%. For 24 of bare vacancies, the root mean square difference was 5% in HSE06 and DD-PBE0, 10% in r²SCAN and 14% in HISS. ", "lab_check": "We found no measurement of single hops in a film, or of H⁻'s, so only H⁺'s long-range diffusion was tested. For H⁺ in crystalline In₂O₃, HSE06's diffusivity at 450 °C was 6 times the measured one, within our bar of 30 times, but its activation energy was 44% (0.21 eV) too high, which misses our bar of 25%. In amorphous InGaZnO₄, HSE06's diffusivity (a geometric mean of eight cells) was off from four measured ones by a factor of 12 (from the logarithms' root mean square), within the bar of 30, being about 12 times too low at 100 °C and 19 times too high at 400. Its activation energy was 54% (0.44 eV) over the slope through those four, which misses the bar of 25%, and the other methods' were 46 to 68% over. The search was widened after the first comparison, in which HSE06 had a factor of 14 and 61%. The four are from one study, by way of a later paper's figure, of films rich in H whose ratio we took to be 1:1:1, and don't lie on one line: deuterium's slope up to 200 °C is 0.89 eV, and H's from 300 °C is 1.29. In crystalline ZnO, where we set no bar as measured slopes disagree, HSE06's diffusivity at 300 °C was about 85 times two measured ones, which traps may lower. Models of films' anneals and transistors' drift that were built on like calculations have missed their tests against measurements.", "cell": {"atoms": "In36 Zn36 O90", "side_Å": 12.77, "film's_density_g/cm³": 6.32}, "site": "cell 2, site 108, an O that was chosen at random, apart from its cell's others", "charges": [{"charge": "+1", "start": {"hydrogen_is": "a hydroxyl", "hydrogen": [{"nearest_O_Å": 0.976, "next_O_Å": 2.06, "between_those_O_Å": 2.95, "nearest_O's_metals": "Zn at 1.96 Å (5 O), Zn at 2.05 Å (4 O), In at 2.25 Å (5 O)", "Bader_charge_e": 0.6}]}, "search": "15 relaxations at neighbouring places, 29 NEBs and 37 saddles", "hops": [{"hop": "the proton moves to another O", "saddles_on_the_way": 1, "H_moves_Å": [1.05], "film's_change": {"furthest_move": "In by 0.37 Å", "bonds_broken": "1 In–O and 1 Zn–O"}, "saddle": {"its_unstable_mode_moves_most": "H", "hydrogen": [{"nearest_O_Å": 1.224, "next_O_Å": 1.25, "between_those_O_Å": 2.47, "nearest_O's_metals": "In at 2.09 Å (5 O), In at 2.10 Å (5 O)", "Bader_charge_e": 0.62}], "atoms_within_3.5_Å_of_the_moving_H_xyz": "H 0.00 0.00 0.00; O -1.03 -0.45 -0.48; O 1.11 0.41 0.42; Zn 1.29 1.23 -1.39; In -1.90 -1.01 1.35; O -1.36 0.80 2.22; Zn 2.57 -0.85 0.52; O 0.17 2.70 -0.59; Zn -0.76 2.38 1.27; O 1.52 -2.24 -0.88; O 0.92 0.04 -2.94; In -2.61 0.30 -1.63; Zn 0.76 -2.95 0.71; In 1.82 1.38 2.31; O -0.56 -2.42 2.18; In 0.45 -2.05 -2.66", "imaginary_wavenumber_cm⁻¹": 1047}, "end": {"hydrogen_is": "a hydroxyl", "hydrogen": [{"nearest_O_Å": 0.993, "next_O_Å": 1.83, "between_those_O_Å": 2.8, "nearest_O's_metals": "In at 2.12 Å (5 O), In at 2.14 Å (5 O)", "Bader_charge_e": 0.61}]}, "end_over_the_start_eV": {"r²SCAN": 0.09, "HSE06": 0.07, "DD-PBE0": 0.07, "HISS": 0.07, "HSE06, relaxed": 0.08}, "barrier_eV": {"r²SCAN": 0.27, "HSE06": 0.25, "DD-PBE0": 0.26, "HISS": 0.3, "HSE06, relaxed": 0.27}, "barrier's_range_across_methods": {"eV": 0.05, "percent_of_their_mean": 17}, "zero-point_change_eV": -0.12, "rates": {"100 °C": {"prefactor_THz": 46.0, "log10_of_the_rate_per_second": {"r²SCAN": 10.1, "HSE06": 10.2, "DD-PBE0": 10.1, "HISS": 9.6, "HSE06, relaxed": 10.0}, "range_in_decades": 0.6, "H's_rate_over_D's": 4.2}, "250 °C": {"prefactor_THz": 13.0, "log10_of_the_rate_per_second": {"r²SCAN": 10.6, "HSE06": 10.7, "DD-PBE0": 10.6, "HISS": 10.2, "HSE06, relaxed": 10.5}, "range_in_decades": 0.5, "H's_rate_over_D's": 2.9}, "400 °C": {"prefactor_THz": 6.9, "log10_of_the_rate_per_second": {"r²SCAN": 10.8, "HSE06": 10.9, "DD-PBE0": 10.9, "HISS": 10.6, "HSE06, relaxed": 10.8}, "range_in_decades": 0.4, "H's_rate_over_D's": 2.4}}}, {"hop": "the proton moves to another O", "saddles_on_the_way": 1, "H_moves_Å": [1.72], "film's_change": {"furthest_move": "Zn by 0.54 Å", "move_over_0.5_Å": "1 Zn", "bonds_broken": "2 Zn–O", "bonds_made": "2 Zn–O"}, "saddle": {"its_unstable_mode_moves_most": "H", "hydrogen": [{"nearest_O_Å": 1.228, "next_O_Å": 1.25, "between_those_O_Å": 2.46, "nearest_O's_metals": "Zn at 1.92 Å (4 O), In at 2.12 Å (6 O), In at 2.31 Å (6 O)", "Bader_charge_e": 0.6}], "atoms_within_3.5_Å_of_the_moving_H_xyz": "H 0.00 0.00 0.00; O 0.11 -1.09 -0.55; O 0.16 1.10 0.56; Zn 1.76 0.09 1.08; Zn -0.09 2.07 -1.13; Zn -0.41 -2.14 0.97; O -2.45 0.17 -0.70; O 1.05 -1.45 2.01; In -1.14 -0.96 -2.26; O -0.42 1.00 -2.75; O 2.93 -0.22 -0.39; In 2.04 -2.12 -1.28; In -3.00 -0.15 1.28; O -1.79 -1.51 2.35; Zn 2.70 1.19 -1.64; In 0.49 2.23 2.53", "imaginary_wavenumber_cm⁻¹": 1064}, "end": {"hydrogen_is": "a hydroxyl", "hydrogen": [{"nearest_O_Å": 0.997, "next_O_Å": 1.77, "between_those_O_Å": 2.75, "nearest_O's_metals": "Zn at 1.95 Å (4 O), In at 2.15 Å (6 O), In at 2.35 Å (6 O)", "Bader_charge_e": 0.6}]}, "end_over_the_start_eV": {"r²SCAN": 0.62, "HSE06": 0.66, "DD-PBE0": 0.66, "HISS": 0.7, "HSE06, relaxed": 0.67}, "barrier_eV": {"r²SCAN": 0.8, "HSE06": 0.86, "DD-PBE0": 0.87, "HISS": 0.95, "HSE06, relaxed": 0.87}, "barrier's_range_across_methods": {"eV": 0.15, "percent_of_their_mean": 17}, "zero-point_change_eV": -0.12, "rates": {"100 °C": {"prefactor_THz": 59.0, "log10_of_the_rate_per_second": {"r²SCAN": 3.0, "HSE06": 2.1, "DD-PBE0": 2.0, "HISS": 1.0, "HSE06, relaxed": 2.0}, "range_in_decades": 2.0, "H's_rate_over_D's": 4.1}, "250 °C": {"prefactor_THz": 17.0, "log10_of_the_rate_per_second": {"r²SCAN": 5.6, "HSE06": 4.9, "DD-PBE0": 4.9, "HISS": 4.1, "HSE06, relaxed": 4.8}, "range_in_decades": 1.4, "H's_rate_over_D's": 2.9}, "400 °C": {"prefactor_THz": 9.3, "log10_of_the_rate_per_second": {"r²SCAN": 7.0, "HSE06": 6.5, "DD-PBE0": 6.5, "HISS": 5.9, "HSE06, relaxed": 6.4}, "range_in_decades": 1.1, "H's_rate_over_D's": 2.3}}}, {"hop": "the proton moves to another O", "saddles_on_the_way": 2, "H_moves_Å": [2.3], "film's_change": {"furthest_move": "In by 1.32 Å", "move_over_0.5_Å": "1 In and 2 Zn", "bonds_broken": "2 In–O and 3 Zn–O", "bonds_made": "1 In–O and 2 Zn–O"}, "saddle": {"its_unstable_mode_moves_most": "H", "hydrogen": [{"nearest_O_Å": 1.176, "next_O_Å": 1.27, "between_those_O_Å": 2.43, "nearest_O's_metals": "Zn at 1.95 Å (3 O), In at 2.14 Å (5 O), In at 2.29 Å (6 O)", "Bader_charge_e": 0.62}], "atoms_within_3.5_Å_of_the_moving_H_xyz": "H 0.00 0.00 0.00; O -0.12 0.92 -0.72; O 0.39 -1.02 0.65; Zn 0.92 -0.22 -1.90; In 1.21 -0.08 2.41; In -1.41 -2.20 0.94; O 0.24 1.78 2.13; In 1.08 2.64 0.22; O 2.69 1.25 0.33; Zn -1.65 1.05 2.28; O -1.69 -2.28 -1.06; Zn 1.97 -2.26 0.53; O -2.09 -0.80 2.23; In -1.25 2.05 -2.14; O 0.31 -1.48 -3.12", "imaginary_wavenumber_cm⁻¹": 797}, "end": {"hydrogen_is": "a hydroxyl", "hydrogen": [{"nearest_O_Å": 0.965, "next_O_Å": 2.46, "between_those_O_Å": 2.71, "nearest_O's_metals": "Zn at 2.05 Å (4 O), In at 2.11 Å (5 O), In at 2.34 Å (6 O)", "Bader_charge_e": 0.57}]}, "end_over_the_start_eV": {"r²SCAN": 0.46, "HSE06": 0.44, "DD-PBE0": 0.44, "HISS": 0.34, "HSE06, relaxed": 0.47}, "barrier_eV": {"r²SCAN": 0.84, "HSE06": 0.78, "DD-PBE0": 0.78, "HISS": 0.66, "HSE06, relaxed": 0.82}, "barrier's_range_across_methods": {"eV": 0.18, "percent_of_their_mean": 23}, "zero-point_change_eV": -0.03, "rates": {"100 °C": {"prefactor_THz": 0.56, "log10_of_the_rate_per_second": {"r²SCAN": 0.4, "HSE06": 1.2, "DD-PBE0": 1.2, "HISS": 2.9, "HSE06, relaxed": 0.7}, "range_in_decades": 2.4, "H's_rate_over_D's": 4.5}, "250 °C": {"prefactor_THz": 0.23, "log10_of_the_rate_per_second": {"r²SCAN": 3.3, "HSE06": 3.9, "DD-PBE0": 3.8, "HISS": 5.0, "HSE06, relaxed": 3.5}, "range_in_decades": 1.7, "H's_rate_over_D's": 2.9}, "400 °C": {"prefactor_THz": 0.14, "log10_of_the_rate_per_second": {"r²SCAN": 4.9, "HSE06": 5.3, "DD-PBE0": 5.3, "HISS": 6.2, "HSE06, relaxed": 5.0}, "range_in_decades": 1.3, "H's_rate_over_D's": 2.4}}}]}, {"charge": "−1", "start": {"hydrogen_is": "H on metal", "hydrogen": [{"nearest_O_Å": 2.405, "its_metals": "In at 1.95 Å (4 O), In at 1.96 Å (5 O)", "Bader_charge_e": -0.44}]}, "search": "40 relaxations at neighbouring places, 15 NEBs and 21 saddles", "ionising": "It can give electrons to the conduction band, as it becomes a hydroxyl. In r²SCAN the lowest such way found has its top 0.55 eV over the start. That is only an upper bound, and has no rate, since the band lies well over its true edge at this k-point. That way is lower than any hop that was found at this charge, so in r²SCAN it would probably ionise first.", "hops": [{"hop": "H moves among the metals", "saddles_on_the_way": 1, "H_moves_Å": [3.26], "film's_change": {"furthest_move": "O by 0.92 Å", "move_over_0.5_Å": "2 O and 1 Zn", "bonds_broken": "1 In–O and 2 Zn–O"}, "saddle": {"its_unstable_mode_moves_most": "H", "hydrogen": [{"nearest_O_Å": 2.357, "its_metals": "In at 1.83 Å (5 O)", "Bader_charge_e": -0.41}], "atoms_within_3.5_Å_of_the_moving_H_xyz": "H 0.00 0.00 0.00; In -1.57 -0.68 -0.64; Zn 1.13 -2.01 -0.43; O 2.31 -0.45 -0.08; O -0.21 -1.70 -1.88; O -2.16 1.43 -0.05; In 2.00 1.32 -1.11; O -1.70 -1.28 1.77; O -0.46 1.38 2.49; In 0.02 -0.63 2.95; O 1.30 2.87 0.04; In -2.65 0.62 1.75; In 1.44 2.24 2.11", "imaginary_wavenumber_cm⁻¹": 185}, "end": {"hydrogen_is": "H on metal", "hydrogen": [{"nearest_O_Å": 2.478, "its_metals": "Zn at 1.86 Å (4 O), In at 1.89 Å (4 O)", "Bader_charge_e": -0.44}]}, "end_over_the_start_eV": {"r²SCAN": 0.44, "HSE06": 0.41, "DD-PBE0": 0.41, "HISS": 0.37, "HSE06, relaxed": 0.4}, "barrier_eV": {"r²SCAN": 0.66, "HSE06": 0.63, "DD-PBE0": 0.63, "HISS": 0.56, "HSE06, relaxed": 0.63}, "barrier's_range_across_methods": {"eV": 0.11, "percent_of_their_mean": 17}, "zero-point_change_eV": 0.01, "rates": {"100 °C": {"prefactor_THz": 5.5, "log10_of_the_rate_per_second": {"r²SCAN": 3.8, "HSE06": 4.2, "DD-PBE0": 4.2, "HISS": 5.2, "HSE06, relaxed": 4.2}, "range_in_decades": 1.4, "H's_rate_over_D's": 1.3}, "250 °C": {"prefactor_THz": 6.3, "log10_of_the_rate_per_second": {"r²SCAN": 6.4, "HSE06": 6.7, "DD-PBE0": 6.7, "HISS": 7.4, "HSE06, relaxed": 6.7}, "range_in_decades": 1.0, "H's_rate_over_D's": 1.2}, "400 °C": {"prefactor_THz": 6.7, "log10_of_the_rate_per_second": {"r²SCAN": 7.9, "HSE06": 8.1, "DD-PBE0": 8.1, "HISS": 8.6, "HSE06, relaxed": 8.1}, "range_in_decades": 0.8, "H's_rate_over_D's": 1.2}}}, {"hop": "H moves among the metals", "saddles_on_the_way": 2, "H_moves_Å": [4.88], "film's_change": {"furthest_move": "O by 1.32 Å", "move_over_0.5_Å": "2 O and 1 Zn", "bonds_broken": "1 In–O and 2 Zn–O", "bonds_made": "1 In–O and 1 Zn–O"}, "saddle": {"its_unstable_mode_moves_most": "H", "hydrogen": [{"nearest_O_Å": 2.175, "its_metals": "Zn at 1.62 Å (4 O), In at 2.37 Å (5 O)", "Bader_charge_e": -0.42}], "atoms_within_3.5_Å_of_the_moving_H_xyz": "H 0.00 0.00 0.00; Zn 0.90 0.64 1.19; O -2.14 -0.22 -0.30; In -1.60 1.74 0.21; O 2.11 0.86 -0.71; In -1.09 -1.64 -1.65; O 0.87 -1.07 2.31; O -0.36 2.01 1.86; In 1.00 -2.55 0.89; In 1.01 1.75 -2.19; O -0.09 -0.30 -2.97; O 0.51 -2.78 -1.05; O -0.97 2.31 -1.94; O 2.86 -1.56 0.46; Zn 2.93 -0.78 -1.37; Zn -3.07 -0.83 1.44", "imaginary_wavenumber_cm⁻¹": 249}, "end": {"hydrogen_is": "H on metal", "hydrogen": [{"nearest_O_Å": 2.478, "its_metals": "In at 1.77 Å (4 O), In at 2.03 Å (5 O)", "Bader_charge_e": -0.41}]}, "end_over_the_start_eV": {"r²SCAN": 0.15, "HSE06": 0.15, "DD-PBE0": 0.15, "HISS": 0.06, "HSE06, relaxed": 0.14}, "barrier_eV": {"r²SCAN": 0.71, "HSE06": 0.7, "DD-PBE0": 0.7, "HISS": 0.58, "HSE06, relaxed": 0.68}, "barrier's_range_across_methods": {"eV": 0.13, "percent_of_their_mean": 19}, "zero-point_change_eV": 0.06, "rates": {"100 °C": {"prefactor_THz": 0.15, "log10_of_the_rate_per_second": {"r²SCAN": 1.6, "HSE06": 1.7, "DD-PBE0": 1.7, "HISS": 3.3, "HSE06, relaxed": 1.9}, "range_in_decades": 1.7, "H's_rate_over_D's": 1.2}, "250 °C": {"prefactor_THz": 0.19, "log10_of_the_rate_per_second": {"r²SCAN": 4.5, "HSE06": 4.5, "DD-PBE0": 4.5, "HISS": 5.7, "HSE06, relaxed": 4.7}, "range_in_decades": 1.2, "H's_rate_over_D's": 1.2}, "400 °C": {"prefactor_THz": 0.22, "log10_of_the_rate_per_second": {"r²SCAN": 6.0, "HSE06": 6.1, "DD-PBE0": 6.1, "HISS": 7.0, "HSE06, relaxed": 6.2}, "range_in_decades": 0.9, "H's_rate_over_D's": 1.2}}}]}], "note_on_the_runs": "A run of rough relaxations has up to four, with the time of all and the steps of the longest.", "run_times": ["rough r²SCAN relaxations of a search, in our DFT code, 15 runs (163 atoms): 103 to 543 s each on 8 vCPUs (AMD EPYC).", "rough r²SCAN bands, with their saddles and descents, in our DFT code, 44 runs (163 atoms): 120 to 2,365 s each on 8 vCPUs (AMD EPYC).", "r²SCAN saddle search and single point, in our DFT code, 6 runs (163 atoms): 237 to 328 s each on 8 vCPUs (AMD EPYC).", "single points in HSE06, DD-PBE0, HISS, with the search for lower states, in our DFT code, 10 runs (163 atoms): 37 to 61 s each on one H200.", "HSE06 saddle search and single point, in our DFT code, 5 runs (163 atoms): 27 to 39 s each on one H200.", "r²SCAN relaxation and single point, in our DFT code, 5 runs (163 atoms): 188 to 306 s each on 8 vCPUs (AMD EPYC).", "HSE06 relaxation and single point, in our DFT code, 5 runs (163 atoms): 20 to 30 s each on one H200.", "the whole cell's rough r²SCAN force constants, by finite differences, in our DFT code, 7 runs (163 atoms): 168 to 199 s each on one H200.", "the whole cell's rough r²SCAN force constants, by finite differences, in our DFT code (163 atoms): 189 s on one H100.", "single points in r²SCAN, HSE06, DD-PBE0, HISS, with the search for lower states, in our DFT code, 2 runs (163 atoms): 45 s each on one H100."]}